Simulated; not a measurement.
{"formula": "GaTe", "space_group": "R-3m", "property": "one free layer's structure and bands, and the energy to peel it off the crystal", "method": {"name": "r²SCAN+rVV10, with HSE06 for the gap that is marked so", "program": "dft", "known_error": "In our tests its exfoliation energies lay within the wide scatter of measurements for three crystals and 35% under the one measurement for a fourth, the gaps of 11 monolayers were on average a fifth narrower than tunnelling spectra give on a substrate (which itself narrows them), and the ionisation energies of three dichalcogenides were within 0.15 eV of the usual values on a substrate, so that with the narrow gaps their affinities came out 0.4 to 0.6 eV too large, while wide-gap BN's ionisation energy was 1.5 eV too small. Those tests were all without HSE06."}, "notes": ["The layer's other figures leave out spin–orbit coupling.", "The shortest contact between the crystal's layers is Te–Te.", "The layer was relaxed with about 14 Å of vacuum between its images, keeping its symmetry, and wasn't tested for distortions or unstable vibrations. Its cell is converged to about 0.3% by its stress, with any steps made between relaxations in fixed cells.", "The space group and the ground state are the bulk crystal's, as are the sizes of the errors in the later notes, though their warnings about the method hold for the layer too."], "caution": "Some of these results are doubtful; see the notes after them.", "structure": {"free_layer": {"layer_group_in_its_standard_setting": "p-3m1", "cell": {"a": 4.083, "b": 4.083, "gamma": 120.0}, "columns": ["element", "x", "y", "height_Å"], "atoms": [["Ga", 0.0, 0.0, -1.208], ["Ga", 0.0, 0.0, 1.208], ["Te", 0.3333, 0.6667, -2.456], ["Te", 0.6667, 0.3333, 2.456]], "relaxed_in": "r²SCAN+rVV10"}, "bulk_crystal": {"cell": {"a": 4.083, "c": 25.264}, "sites": [["Ga", "6c", 0, 0, 0.0478], ["Te", "6c", 0, 0, 0.2361]], "relaxed_in": "r²SCAN+rVV10", "starting_structure": "a guess, made by putting other elements into another crystal's structure, and relaxing or resizing it with learned potentials"}}, "values": {"exfoliation_energy_meV_per_Å2": 15.2, "exfoliation_energy_meV_per_atom": 55, "layer_band_gap_eV": 1.77, "layer_gap_is_direct": false, "layer_least_direct_gap_eV": 2.13, "layer_valence_top_at": "a point 0.2 of the way from Γ to K", "layer_conduction_bottom_at": "M", "layer_band_gap_hse06_eV": 2.19, "layer_band_gap_with_spin_orbit_eV": 1.68, "layer_ionisation_energy_eV": 5.49, "layer_electron_affinity_eV": 3.71, "layer_magnetic_order": "none", "layer_thickness_between_outermost_nuclei_Å": 4.91, "layer_strain_when_freed_percent": 0.0, "layer_spacing_in_the_crystal_Å": 8.42, "shortest_contact_between_layers_Å": 4.23}, "ground_state": {"method": "r²SCAN+rVV10", "program": "dft", "energy_above_hull_meV_per_atom": 6, "magnetic_order": "none"}, "notes_on_the_results": {"notes": ["Where the edges lie is less sure than the gap, since other valleys may come close.", "In HSE06, by the DFT code, at the same positions and without spin–orbit coupling, the layer's gap is 2.19 eV, indirect by 0.31 eV. The crystal's gap in HSE06 is 0.80 eV.", "In the DFT code's r²SCAN+rVV10, the layer's gap is 1.68 eV with spin–orbit coupling and 1.77 eV without.", "The remaining notes are on the crystal's structure and ground state.", "The crystal lies 6 meV per atom above another structure of this formula, a measured one (COD 2107252) in space group C2/m.", "In r²SCAN+rVV10, a gap as narrow as this crystal's is often half the real one, or less."]}, "run_times": {"this_property": ["r²SCAN+rVV10 single point, 7 runs (4 atoms): from 6 s (36 k-points, cell with vacuum) to 14 s (320 k-points) on 4 vCPUs (AMD EPYC), summing to 68 s.", "r²SCAN+rVV10 relaxation in a fixed cell, 2 runs (4 atoms, 64 k-points, cell with vacuum): 9 s (4 steps) and 10 s (6 steps) on 4 vCPUs (AMD EPYC).", "r²SCAN+rVV10 single point with band energies, 12 runs (4 atoms, 36 k-points, cell with vacuum): from 6 s (bands at 6 k-points) to 19 s (bands at 51 k-points) on 4 vCPUs (AMD EPYC), summing to 1.9 min.", "HSE06 single point with band energies, 2 runs (4 atoms): 12 s (36 k-points, bands at 2 k-points, cell with vacuum) and 24 s (196 k-points, bands at 1 k-point) on 16 vCPUs (AMD EPYC).", "r²SCAN+rVV10+SOC single point with band energies (4 atoms, 36 k-points, bands at 10 k-points, cell with vacuum): 11 s on 4 vCPUs (AMD EPYC).", "Together these used 24 vCPU-minutes."]}}